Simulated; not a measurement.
{"formula": "Cu2MgSiTe3S", "space_group": "Cm", "property": "point defect", "of": {"defect": "Si vacancy"}, "method": {"name": "HSE06 supercell at one k-point, with the atoms held where r²SCAN+rVV10 left them after a search in PBEsol, and corrected for its size", "program": "VASP 6.6.1, with our DFT code for the band gap and the permittivities, and pydefect 0.10.1 for the correction"}, "notes": ["Charges from +2 to −4 were calculated, in a supercell of 48 atoms whose images lie 10.9 Å apart. There, at one mean-value k-point, away from Γ, VASP relaxed 50 defect structures with PBEsol, and then, with r²SCAN+rVV10, the best at each charge that the defect held. A relaxation stops, often at its first step in the second functional, once it is predicted to gain under 4 meV more in the first or 8 meV in the second, and that gain is counted. One that runs out of steps may have up to 50 meV left. The size correction (after Kumagai and Oba) uses a static permittivity of 9.8 to 10.7 by axis.", "The remaining notes are on the crystal's structure and ground state.", "r²SCAN+rVV10 puts Cu's and Ag's filled d levels too high, so such a compound's gap is typically 0.6 to 1.1 eV too narrow, and can close."], "caution": "Some of these results are doubtful; see the notes after them.", "structure": {"cell": {"a": 8.384, "b": 8.391, "c": 6.968, "beta": 125.8}, "sites": [["Cu", "4b", 0, 0.225, 0], ["Mg", "2a", 0.4545, 0, 0.4455], ["Si", "2a", 0.0048, 0, 0.4664], ["Te", "2a", 0.6314, 0, 0.2041], ["Te", "4b", 0.1253, 0.2365, 0.7413], ["S", "2a", 0.0916, 0, 0.2256]], "relaxed_in": "r²SCAN+rVV10", "starting_structure": "a calculated one from the Open Quantum Materials Database"}, "values": {"host_band_gap_eV": 1.72, "stable_charges": [2, 0, -1, -2, -3], "further_charges_may_be_stable": true, "transition_levels": [{"charges": "+2/0", "above_valence_band_eV": 0.3, "below_conduction_band_eV": 1.42}, {"charges": "0/-1", "above_valence_band_eV": 0.6, "below_conduction_band_eV": 1.12}, {"charges": "-1/-2", "above_valence_band_eV": 1.06, "below_conduction_band_eV": 0.66}, {"charges": "-2/-3", "above_valence_band_eV": 1.29, "below_conduction_band_eV": 0.43}]}, "ground_state": {"method": "r²SCAN+rVV10", "program": "our DFT code", "energy_above_hull_meV_per_atom": 87, "magnetic_order": "none"}, "notes_on_the_results": {"notes": ["VASP then ran HSE06 on seven of the defect's structures and on the perfect cell, with the atoms held. Those are the states that were stable in r²SCAN or might become so, and the hybrid hasn't tested any other charge. The valence-band top is the perfect cell's highest level, moved by r²SCAN's step from its k-point to the true top, and the gap of 1.7 eV is HSE06's by our DFT code. These values leave out spin–orbit coupling, which narrows the ground state's gap by 0.08 eV.", "As the Fermi level rises through the gap, the defect's charge goes from +2 to 0, then −1, then −2, then −3. (+2/0) lies 0.30 eV above the valence-band top and 1.42 eV below the conduction-band bottom. It takes more than one electron at once, but there the charge +1 lies 0.04 eV higher, so near that a negative U isn't shown. (0/−1) lies 0.60 eV above the valence-band top and 1.12 eV below the conduction-band bottom. (−1/−2) lies 1.06 eV above the valence-band top and 0.66 eV below the conduction-band bottom. (−2/−3) lies 1.29 eV above the valence-band top and 0.43 eV below the conduction-band bottom.", "Counting from the valence-band top, the study from r²SCAN+rVV10's energies, in the same gap, has (+2/0) at 0.15 eV; (0/−1) at 0.70 eV; (−1/−2) at 0.80 eV; (−2/−3) at 1.41 eV.", "At a charge of −3, with one unpaired electron and 62% of the atoms' spin on two Te, its nearest S (at first 2.18 Å away) moves about 0.1 Å outwards, and its 3 nearest Te (at first 2.53 Å away) move about 0.15 Å inwards. At a charge of −2, its nearest S (at first 2.18 Å away) moves about 0.1 Å outwards, and its 3 nearest Te (at first 2.53 Å away) move about 0.15 Å inwards, and two Te have formed a bond of 3.30 Å. At a charge of −1, with one unpaired electron and 46% of the atoms' spin on one Te, one Te atom nearby moves 1.0 Å towards the site, and then has 1 Cu at 2.51 Å, 1 Mg at 2.85 Å and 1 Te at 2.95 Å. At a charge of 0, one Te atom nearby moves 1.2 Å towards the site, and then has 1 Cu at 2.52 Å, 2 Te at 2.92 to 3.07 Å and 1 Mg at 3.06 Å. At a charge of +2, one Te atom nearby moves 2.3 Å, into the empty site, and then has 1 S at 2.53 Å and 2 Te at 2.85 Å.", "At a charge of +2 and 0 at least one starting structure didn't settle, or rearranged the whole cell, and is left out. At a charge of −2 or above, the vacancy's holes can bond the anions around it in many ways. So further starting structures brought those anions together, or moved one towards the empty site. The most promising new structures, if any, were also relaxed in r²SCAN+rVV10, and count where it finds them clearly lower. A still lower one isn't ruled out. Not every starting structure settled in the search for a distortion that traps a hole at a charge of −2, so a lower state at a charge of −1 may have been missed.", "At a charge of +2 it has in effect become Te on Si's site beside a vacancy of Te. No barrier to that change was calculated, so a plain vacancy may persist, with other levels. Only the nearest neighbours are listed, so longer bonds may be left out.", "The closed shell at a charge of −4 didn't come out stable, but may be, since in r²SCAN the size correction and the valence-band top's move to HSE06's come to over two thirds of its level's height.", "The charge −2 is stable by only 0.11 eV, which is within this method's error, so it may not be stable at all."], "on_the_method": {"known_error": "This sort of defect wasn't checked systematically, but donors' levels deeper than 0.1 eV were 0.3 eV from measured ones on average, and anion vacancies' 0.5 eV."}}, "run_times": {"this_property": ["Our DFT code, r²SCAN single point, 2 runs (8 atoms): 10 s (60 k-points) and 24 s (200 k-points) on 4 vCPUs (AMD EPYC).", "Our DFT code, r²SCAN single point with band energies, 2 runs (8 atoms, 60 k-points): 10 s (bands at 21 k-points) and 30 s (bands at 106 k-points) on 4 vCPUs (AMD EPYC).", "Our DFT code, HSE06 single point with band energies (8 atoms, 75 k-points, bands at 5 k-points): 2.0 min on 16 vCPUs (AMD EPYC).", "Our DFT code, r²SCAN single point with band energies (8 atoms, 100 k-points, bands at 4 k-points): 13 s on 4 vCPUs (AMD EPYC).", "Our DFT code, r²SCAN DFPT Γ-point phonons, permittivity and Born charges with their ground state (8 atoms, 120 k-points, further k-points of its own for the field's response): 71 s on 16 vCPUs (AMD EPYC).", "pydefect, finite-size charge corrections, 49 runs: 2 to 4 s each on 4 vCPUs (AMD EPYC), summing to 2.0 min.", "Its runs, timed or not, include those on the perfect crystal, and the semilocal search for the defect's structures."]}}